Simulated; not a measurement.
{"formula": "Ni2NbSn", "space_group": "Fm-3m", "property": "sound speeds, the Debye temperature, and rough estimates of the thermal conductivity", "method": {"name": "Christoffel's equation for sound, starting from the crystal as relaxed in vdW-DF-cx", "program": "VASP 6.6.1", "run_in": "vdW-DF-cx", "by_quantity": ["Debye temperature, longitudinal speed of sound, transverse speed of sound: vdW-DF-cx, from the elastic constants"], "in_general": "The elastic constants, from strained cells in the ground state's own method, give the speeds and the Debye temperature. Cahill's model gives the conductivity of a glass, and Slack's formula a rough one for the crystal, with no scattering calculated and the anharmonicity guessed from Poisson's ratio. In our test on 51 measured crystals, with r²SCAN's elastic constants, Slack's was typically off by a factor of 2.6, either way. The ground state's own program gives the stresses. Our own scripts fit the elastic constants to them, and apply the published formulas."}, "structure": {"cell": {"a": 6.13}, "sites": [["Ni", "8c", 0.25, 0.25, 0.25], ["Nb", "4a", 0, 0, 0], ["Sn", "4b", 0.5, 0.5, 0.5]], "relaxed_in": "vdW-DF-cx", "starting_structure": "a measured one from the Crystallography Open Database"}, "values": {"longitudinal_sound_speed_of_a_polycrystal_in_km/s": 5.06, "shear_sound_speed_of_a_polycrystal_in_km/s": 2.06, "Debye_mean_of_the_sound_speeds_in_km/s": 2.23, "highest_sound_speed_in_any_direction_in_km/s": 5.61, "lowest_sound_speed_in_any_direction_in_km/s": 1.17, "acoustic_impedance_of_a_polycrystal_in_MRayl": 48.0, "Debye_temperature_from_the_elastic_constants_in_K": 273, "least_lattice_thermal_conductivity_at_300_K_by_Cahill's_model_in_W/(m_K)": 0.78, "lattice_thermal_conductivity_at_300_K_by_Slack's_formula_in_W/(m_K)": null}, "notes_on_the_results": {"notes": ["Sound, from the elastic constants by VASP's vdW-DF-cx: in a polycrystal 5.06 km/s lengthwise and 2.06 in shear, from a bulk modulus of 189 GPa, a shear modulus of 40.4 GPa and a density of 9.48 g/cm³. Its acoustic impedance is 48.0 MRayl.", "The three waves' speeds in km/s are 4.67, 2.94 and 2.94 along a. Over all directions they range from 1.17 to 5.61.", "Debye temperature: 273 K, from a mean speed of 2.23 km/s, which is over the single crystal's directions and weights the slowest waves most.", "Cahill's model gives 0.78 W/(m K) at 300 K for the conductivity that its lattice would have as a glass, which is roughly the least that it could have.", "In vdW-DF-cx it is a metal, whose electrons carry and scatter heat, so Slack's estimate is left out."]}, "run_times": {"this_calculation": ["The learned potential PET-OMat, finite-difference Hessian to precondition DFT's relaxation, 2 runs (4 atoms): 12 to 15 s each on 4 vCPUs (Intel Xeon).", "VASP, vdW-DF-cx relaxation in a fixed cell for the elastic constants, 2 runs (4 atoms, 17×17×17 k-mesh): 10 min (2 steps) and 11 min (3 steps) on 16 vCPUs (AMD EPYC).", "Together these used 5.7 vCPU-hours."]}}